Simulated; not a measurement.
{"formula": "US4I", "space_group": "P-1", "property": "band gap", "method": {"name": "HSE06, without phonons or spin–orbit coupling", "program": "dft", "known_error": "We have no test on such magnets, and in our tests on four magnetic dioxides of actinides HSE06 missed the measured gap by 0.3 eV on average."}, "notes": ["HSE06 with spin–orbit coupling isn't set up here for magnets.", "Spin–orbit coupling, which is left out, splits a partly filled f shell, and may change this gap markedly.", "Coordinates of k are in the reciprocal axes of the conventional cell.", "The remaining notes are on the crystal's structure and ground state.", "A partly filled 5f shell has several states in r²SCAN, and a calculation can end in one that is up to 0.1 eV per atom above the lowest, with another gap and another ranking of the magnetic orders. An order of the 5f electrons can distort a crystal far more here than it really does: in our tests it strained a cubic one by 3.5%.", "The ground state's moments on uranium are the spins alone, without the orbital moments that spin–orbit coupling brings. The real moments on uranium, and their order, may be quite different, or they may vanish.", "r²SCAN puts the filled 5f levels of uranium too high and the empty ones too low, which can close a gap, and then makes its magnetic order unreliable.", "r²SCAN+rVV10 can give a metal moments that are too large, or that the real one lacks, and can choose the wrong order."], "caution": "The crystal's structure or ground state is in some doubt; see the notes after the results.", "structure": {"cell": {"a": 3.763, "b": 6.662, "c": 6.909, "alpha": 71.02, "beta": 75.01, "gamma": 89.66}, "sites": [["U", "1a", 0, 0, 0], ["S", "2i", 0.3554, 0.0691, 0.2708], ["S", "2i", 0.3828, 0.7568, 0.2871], ["I", "1c", 0, 0.5, 0]], "relaxed_in": "r²SCAN+rVV10", "starting_structure": "a calculated one from the Alexandria database"}, "values": {"band_gap_eV": 0.16, "gap_type": "direct", "valence_top_at": "zone-boundary point k = (0, 0.5, 0.5)", "conduction_bottom_at": "zone-boundary point k = (0, 0.5, 0.5)", "least_direct_gap_eV": 0.16, "band_gap_with_spin_orbit_eV": null}, "ground_state": {"method": "r²SCAN+rVV10", "program": "dft", "energy_above_hull_meV_per_atom": 27, "band_gap_eV": 0.0, "band_gap_with_spin_orbit_eV": 0.0, "magnetic_order": "ferromagnetic", "kind_of_order_is_decided_in_this_method": false}, "notes_on_the_results": {"notes": ["Both edges belong to the majority spin.", "The remaining notes are on the crystal's structure and ground state.", "The crystal's relaxation began in space group C2/c with 12 atoms in the primitive cell, and didn't keep that symmetry.", "The magnetic order is undecided, since an order that lay near or below parallel spins in rougher runs has no final run on this structure.", "The ground state's bands, in r²SCAN+rVV10, touch or overlap only slightly, and that functional can close a real gap."]}, "run_times": {"this_property": ["HSE06 single point with band energies, 3 runs (6 atoms, 96 k-points, spin-polarised): from 4.3 min (bands at 3 k-points) to 16 min (bands at 7 k-points) on 16 vCPUs, summing to 27 min.", "PBEsol+U single point, 2 runs (6 atoms, 16 k-points, spin-polarised): 14 to 15 s each on 4 vCPUs (Intel Xeon).", "PBEsol+U search for the lowest filling of the orbitals (6 atoms, 16 k-points, spin-polarised, light settings): 14 s on 4 vCPUs (Intel Xeon).", "Together these used 7.3 vCPU-hours."]}}